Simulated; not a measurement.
{"formula": "Ba2LaUO6", "space_group": "R-3", "property": "band gap", "method": {"name": "HSE06, without phonons or spin–orbit coupling", "program": "dft", "known_error": "We have no test on such magnets, and in our tests on four magnetic dioxides of actinides HSE06 missed the measured gap by 0.3 eV on average."}, "notes": ["Whether the gap is direct is judged in the zone of the magnetic cell, which is twice as large as the crystal's primitive cell and folds its bands.", "Spin–orbit coupling, which is left out, splits a partly filled f shell, and may change this gap markedly.", "The remaining notes are on the crystal's structure and ground state.", "The ground state's moments on uranium are the spins alone, without the orbital moments that spin–orbit coupling brings. The real moments on uranium, and their order, may be quite different, or they may vanish.", "r²SCAN+U can choose the wrong magnetic order, or give one to a crystal that really has none."], "caution": "The crystal's structure or ground state is in some doubt; see the notes after the results.", "structure": {"cell": {"a": 6.343, "c": 15.211}, "sites": [["Ba", "6c", 0, 0, 0.2537], ["La", "3a", 0, 0, 0], ["U", "3b", 0, 0, 0.5], ["O", "18f", 0.0232, 0.4323, 0.2478]], "relaxed_in": "r²SCAN+U (U = 1 eV on uranium)", "starting_structure": "a guess, made by putting other elements into another crystal's structure, and relaxing or resizing it with learned potentials"}, "values": {"band_gap_eV": 3.95, "gap_type": "direct", "least_direct_gap_eV": 3.95, "band_gap_with_spin_orbit_eV": null, "sizes_of_the_largest_moments_within_atomic_spheres_μB": {"U": 0.89}}, "ground_state": {"method": "r²SCAN+U", "program": "dft", "energy_above_hull_meV_per_atom": 0, "band_gap_eV": 2.76, "band_gap_with_spin_orbit_eV": 2.52, "magnetic_order": "antiferromagnetic", "kind_of_order_is_decided_in_this_method": false}, "notes_on_the_results": {"notes": ["HSE06 with spin–orbit coupling isn't set up here for magnets. The change that the coupling makes in r²SCAN+U would leave a gap of 3.71 eV, but what it does to this partly filled shell there needn't hold in HSE06.", "The remaining notes are on the crystal's structure and ground state.", "The magnetic order is undecided, since the lowest states are too close to rank with confidence.", "The gap depends on the order: in r²SCAN+U and on the same k-points, another state, with a net moment of 1.0 μB per formula unit, has a gap that is 0.08 eV narrower."]}, "run_times": {"this_property": ["HSE06 single point with band energies, 2 runs (20 atoms, 25 k-points, bands at 4 k-points, spin-polarised): 2.6 to 6.1 min each on 16 vCPUs.", "PBEsol+U single point, 2 runs (20 atoms, 16 k-points, spin-polarised): 19 to 23 s each on 4 vCPUs (Intel Xeon).", "PBEsol+U search for the lowest filling of the orbitals (20 atoms, 16 k-points, spin-polarised, light settings): 51 s on 4 vCPUs (Intel Xeon).", "Together these used 2.4 vCPU-hours."]}}